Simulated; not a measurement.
{"formula": "MgPt3O6", "space_group": "Cmmm", "property": "point defect", "of": {"defect": "S on O's site", "site": ["O", "8p", 0.2129, 0.3727, 0]}, "method": {"name": "r²SCAN supercell at one k-point, searched from several starting structures in PBEsol, corrected for its size, and set against HSE06's band edges", "program": "VASP 6.6.1, with our DFT code for the band edges and the permittivity, and pydefect 0.10.1 for the correction", "known_error": "This sort of defect wasn't checked systematically, but donors' levels deeper than 0.1 eV were 0.4 eV from measured ones on average, and anion vacancies' 0.6 eV; formation energies were 0.5 eV off for Schottky and Frenkel pairs, nearly all in halides, and a like calculation of neutral oxygen vacancies was 0.8 eV off."}, "notes": ["An electron that might trap itself beside it wasn't sought. Only the nearest neighbours are listed, so longer bonds may be left out."], "caution": "Some of these results are doubtful; see the notes after them.", "structure": {"cell": {"a": 7.094, "b": 9.909, "c": 3.187}, "sites": [["Mg", "2a", 0, 0, 0], ["Pt", "2b", 0.5, 0, 0], ["Pt", "4f", 0.25, 0.25, 0.5], ["O", "4j", 0, 0.1482, 0.5], ["O", "8p", 0.2129, 0.3727, 0]], "relaxed_in": "r²SCAN", "starting_structure": "a calculated one from the Materials Project"}, "values": {"host_band_gap_eV": 1.33, "stable_charges": [0], "transition_levels": [], "formation_energy_with_fermi_level_at_valence_band_top_eV": {"0": 4.43}, "formation_energy_with_fermi_level_in_mid_gap_eV": 4.43, "growth_for_these_energies": {"chemical_potentials_from_elements_at_0_K_eV": {"S": -3.55, "O": -1.08}, "in_equilibrium_with": ["elemental Pt", "solid Mg₆PtO₈ from our own calculations", "solid MgSO₄ from the Materials Project"]}}, "ground_state": {"method": "r²SCAN", "program": "our DFT code", "energy_above_hull_meV_per_atom": 0, "magnetic_order": "none"}, "notes_on_the_results": {"notes": ["Charges from +2 to −2 were calculated, in a supercell of 80 atoms whose images lie 9.5 Å apart. There, at one k-point, VASP relaxed 14 defect structures with PBEsol, and then, with r²SCAN, the best at each charge that the defect held. A relaxation stops, often at its first step in the second functional, once it is predicted to gain under 4 meV more in the first or 8 meV in the second, and that gain is counted. One that runs out of steps may have up to 50 meV left. The size correction (after Kumagai and Oba) uses a static permittivity of 12.2 to 18.6 by axis. Of two sites it is on the one that is lowest at a charge of 0, by 0.73 eV in PBEsol. Its other charges were started only there, and on another site its levels may differ.", "Aligned by the mean electrostatic potential, HSE06's valence-band top lies 0.43 eV below r²SCAN's, and its conduction-band bottom 0.41 eV above r²SCAN's, whose gap is 0.49 eV with the supercell's settings. These values leave out spin–orbit coupling, which narrows the ground state's gap by 0.04 eV. Unless it is said below, a deep level stays put while those edges move, so its depth changes by that edge's shift.", "The defect is neutral at every Fermi level, with no level in the gap.", "At a charge of 0, it has 3 Pt at 2.11 to 2.19 Å, 1 O at 2.50 Å and 1 Mg at 2.52 Å, where O had 3 Pt at 1.97 to 2.02 Å, 1 Mg at 2.40 Å and 1 O at 2.52 Å.", "By these energies the crystal can't form from O₂ at 1000 K and 1 bar (−1.10 eV for O), so the growth that needs the least of that gas is taken, whether or not it is the best.", "The remaining notes are on the crystal's structure and ground state.", "In our tests on compounds of Rh, Ir, Pd, Pt or Au with oxygen or a halogen, so narrow a gap in r²SCAN was typically 45 to 65% narrower than HSE06's, which may itself be too wide."]}, "run_times": {"this_property": ["Our DFT code, r²SCAN single point (10 atoms, 105 k-points): 5 s on 4 vCPUs (Intel Xeon).", "Our DFT code, HSE06 single point with band energies (10 atoms, 150 k-points, bands at 5 k-points): 49 s on 16 vCPUs (Intel Xeon).", "Our DFT code, r²SCAN single point with band energies (10 atoms, 150 k-points, bands at 4 k-points): 10 s on 4 vCPUs (Intel Xeon).", "Our DFT code, r²SCAN DFPT Γ-point phonons, permittivity and Born charges with their ground state (10 atoms, 336 k-points, 1,344-point k-mesh for the field's response in a reduced basis): 13 min on 16 vCPUs (Intel Xeon).", "pydefect, finite-size charge corrections, 12 runs: 2 to 3 s each on 4 vCPUs (AMD EPYC), summing to 27 s.", "Its runs, timed or not, include those on the perfect crystal, and any on an element, but not those behind its hull of competing phases."]}}